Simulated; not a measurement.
{"defect": "a vacancy of O", "place": "2.3 Å into the amorphous HfO₂ from interface 1, amorphous La₂O₃ under amorphous HfO₂", "stack": "amorphous La₂O₃ on amorphous HfO₂", "series": ["the O vacancy in a stack of amorphous La₂O₃ on amorphous HfO₂, by its depth at interface 1, amorphous La₂O₃ under amorphous HfO₂"], "model": "The clean cell has 210 atoms and is 11.0 × 11.0 Å in the plane. It repeats 13 Å of amorphous La₂O₃ and 12 Å of amorphous HfO₂, with no vacuum. The periodic stack has 13 Å of amorphous La₂O₃ and 12 Å of amorphous HfO₂, with two abrupt interfaces and no hydrogen. Both glasses were melted and quenched together, with walls to keep their cations from mixing, on the learned potential NEP89, and then annealed on the learned potential PET-MAD, while a restraint kept the layers from polarising along the normal. This one was chosen from 8 that r²SCAN relaxed, by their energies, gaps, built-in fields and odd coordinations. r²SCAN aged it by keeping whichever of 280 local disturbances lowered it, and relaxed its atoms and its period at a fixed area. It is one model of many possible local structures.", "method": "Plane-wave PAW DFT in our DFT code, with waves that fade out about a cutoff of 510 eV and end at 561, the one k-point (¼, ¼, ¼) and 0.01 eV of Gaussian smearing. The meta-GGA r²SCAN and the screened hybrid HSE06 each relaxed all the atoms, at a fixed lattice. The learned potential PET-MAD, which knows no charge, relaxed 64 starts near this site and proposed 6 forms. Rough neutral single points, and then the relaxed states' orbitals, suggested which charges could be stable with the Fermi level between about -0.7 and 5.0 eV on HSE06's scale below. No charge past ±4 was tried, nor past ±2 in a cell that differs from the clean one only by an O atom or an added H. r²SCAN relaxed the likeliest forms, and some that were built by rule, with the charge +2, +1 or 0. In each charge that it held, it also relaxed any new form among the lowest two that another learned potential found from those forms and 32 or more distortions. That search had two rounds, whose starts and forms are counted together, repeats included. The second had more and other distortions, and handed up to twice as many forms to r²SCAN. HSE06 relaxed the lowest of them and further starts, with the charge +2, +1 or 0. Each charge's lowest state was then solved again, in every functional, with a free spin and a search for lower electronic states. A charge counts only if it stays at the defect. Its periodic images are removed by this study's own solution of Komsa and Pasquarello's model, with a Gaussian charge and a fitted dipole between layers of calculated permittivity, lined up at the far atoms. As a check, HSE06 relaxed each state again in a cell of twice the area, without that search. A layer's band edges are calculated apart, in the same functional on a k-mesh, and lined up by the potential at its inner atoms. They are the bulk material's, and lack a thin layer's confinement, though a monolayer's are those of the lone sheet. A crystal's have r²SCAN's shift from spin–orbit coupling, which nothing else has, and a glass's lie in the tails of its bands. No energy has vibrations or temperature.", "known_errors": "Against 10 measured levels of dangling bonds at Si and SiC under SiO₂, HSE06 was 0.58 eV off on average (28% of the gap). That failed our check, as it did no better between like cases than predicting no change. On Si its +1/0 levels were on average 0.31 eV too low (28%), and its 0/−1 levels 0.13 eV too high (12%). On SiC those of a C adatom over a second-layer C, which may not be the measured centre, were 2.01 eV too high (62%). Against 46 measured levels of main-group defects in bulk crystals, placed in the middle of such stacks' channels, HSE06 gave a value for 43, and was 0.13 eV off on average (7% of the gap). That missed our marks, but beat predicting no change between like cases. Against 24 measured levels of transition metals placed likewise, HSE06 was 0.18 eV off on average (13% of the gap). That passed our check. Against 9 measured levels in insulators, which are less surely assigned, HSE06 gave a value for 7, and was 0.54 eV off on average (8% of the insulator's calculated gap), mostly too low. That missed our marks, but beat predicting no change between like cases. Against 36 measured valence offsets at insulators, HSE06 was 0.73 eV off on average (36% of their size), mostly too low. That missed our marks, but beat predicting no change between like cases. HSE06's isotropic hyperfine couplings were a median of 22% from 9 measured ones. That missed our marks, but beat predicting no change between like cases. A 4×4 k-mesh moved r²SCAN's formation energies of seven defects by up to 0.03 eV (about 1%) in a stack on Si that is 12 Å wide, and a Si vacancy's by 0.18 eV (about 5%) in one of 11 Å. The search for forms had one round unless the method says two, and it can miss a lower one, above all in a glass. After one round, a harder search put some charge over 0.1 eV lower in r²SCAN in 18 of 70 random defects, by 0.55 eV on average (19% of those formation energies) and up to 1.3. After two, a third round did so in 8 of 50 others, by 0.47 eV on average (23% of those formation energies) and up to 1.0. A state with fewer than two unpaired electrons had our DFT code's light search for lower electronic states, and its standard one lowered none of 180 such states. In 139 defects, VASP's r²SCAN levels on the same structures differed by 0.02 eV on average (0.8% of the first layer's HSE06 gap).", "notes": ["In HSE06's charge +2 the atoms that have moved or rebonded reach nearly or right across the cell, so that form may need its own periodic images. A cell of twice the area gave no check of it.", "No vacancy was annealed. An ionic glass can close up around an ionised one, so charge +2 may reach lower forms, which would raise its levels. In two bulk cells of amorphous IGZO, anneals gained 0.5 to 0.9 eV, though much of that may have been the glass's own ageing.", "In the cell of twice the area, the stack rearranged far from the defect in charge +1 and 0, so that gives no check."], "conventions": "Edges, levels and orbitals count from each functional's own valence edge of amorphous La₂O₃, where that layer comes nearest to the defect. A formation energy has the Fermi level there, and exchanges atoms with O₂ molecules. Atoms keep their numbers in the clean stack. The near atoms' places count from the defect's centre, with z across the layers. Each is at its periodic image nearest that, so a bond may cross the cell's edge. An IAO charge is an atom's charge in our DFT code's intrinsic atomic orbitals. A distortion includes any shift of whole layers against each other, which so small a cell can exaggerate.", "the_site_in_the_clean_stack_in_HSE06": {"atoms": [{"atom": "O147", "bonds_angstrom": ["Hf 1.966", "Hf 2.141", "Hf 2.176"], "bond_angles_degrees": [107.2, 108.6, 109.2], "iao_charge": -0.74}], "distances_between_its_neighbours_angstrom": [3.34, 3.38, 3.48]}, "band_edges_eV": {"HSE06": {"amorphous La₂O₃": {"valence": 0.0, "conduction": 4.72}, "amorphous HfO₂": {"valence": -0.68, "conduction": 4.88}}, "HISS": {"amorphous La₂O₃": {"valence": 0.0, "conduction": 5.35}, "amorphous HfO₂": {"valence": -0.84, "conduction": 5.52}}, "TASK": {"amorphous La₂O₃": {"valence": 0.0, "conduction": 4.85}, "amorphous HfO₂": {"valence": -0.67, "conduction": 4.64}}, "r²SCAN": {"amorphous La₂O₃": {"valence": 0.0, "conduction": 3.73}, "amorphous HfO₂": {"valence": -0.56, "conduction": 3.88}}}, "lowest held charges as the Fermi level rises through the gap of amorphous La₂O₃": {"HSE06": ["+2", "+1", "0"], "HISS": ["+2", "+1", "0"], "TASK": ["+2", "+1", "0"], "r²SCAN": ["+2", "+1", "0"]}, "charge_transition_levels": [{"charges": "+2/+1", "eV": {"HSE06": 3.25, "HISS": 3.75, "TASK": 2.82, "r²SCAN": 2.53}, "against amorphous La₂O₃": {"in the gap": ["HSE06", "HISS", "TASK", "r²SCAN"]}, "in_HSE06": {"both_charges_can_be_the_lowest": true, "note": "The two charges differ in their bonds, so the distortion and any relaxation energy include that rebonding, which may have a barrier.", "from the edges of amorphous La₂O₃, eV": {"over_valence": 3.25, "under_conduction": 1.47}, "from the edges of amorphous HfO₂, eV": {"over_valence": 3.93, "under_conduction": 1.62}, "at the fixed atoms of charge +2": {"vertical_level_eV": 4.48, "relaxation_energy_eV": 1.23}, "at the fixed atoms of charge +1": {"vertical_level_eV": 1.9, "relaxation_energy_eV": 1.35}}}, {"charges": "+1/0", "eV": {"HSE06": 3.57, "HISS": 4.12, "TASK": 3.13, "r²SCAN": 2.92}, "against amorphous La₂O₃": {"in the gap": ["HSE06", "HISS", "TASK", "r²SCAN"]}, "in_HSE06": {"both_charges_can_be_the_lowest": true, "from the edges of amorphous La₂O₃, eV": {"over_valence": 3.57, "under_conduction": 1.15}, "from the edges of amorphous HfO₂, eV": {"over_valence": 4.25, "under_conduction": 1.3}, "at the fixed atoms of charge +1": {"vertical_level_eV": 4.47, "relaxation_energy_eV": 0.9}, "at the fixed atoms of charge 0": {"vertical_level_eV": 2.57, "relaxation_energy_eV": 1.01}}}], "U = E(q+1) + E(q−1) − 2E(q), in eV, by q": {"+1": {"HSE06": 0.32, "HISS": 0.37, "TASK": 0.31, "r²SCAN": 0.39}}, "charge_states": [{"charge": "+2", "formation_energy_eV": {"HSE06": -1.18, "HISS": -1.81, "r²SCAN": 0.43}, "in_HSE06": {"net_spin_moment_mu_B": 0, "atoms": [{"atom": "Hf128", "bonds_angstrom": {"O158": 1.988, "O65": 2.035, "O137": 2.067, "O210": 2.173, "O206": 2.226, "O135": 2.422, "O140": 2.702}, "iao_charge": 1.56, "iao_charge_in_the_clean_stack": 1.55}, {"atom": "Hf107", "bonds_angstrom": {"O190": 1.997, "O135": 2.146, "O179": 2.151, "O152": 2.157, "O165": 2.215, "O151": 2.283, "O140": 2.376}, "iao_charge": 1.56, "iao_charge_in_the_clean_stack": 1.56}, {"atom": "Hf103", "bonds_angstrom": {"O148": 2.017, "O163": 2.052, "O174": 2.057, "O140": 2.099, "O198": 2.315, "O165": 2.333, "O210": 2.422}, "iao_charge": 1.54, "iao_charge_in_the_clean_stack": 1.58}, {"atom": "La28", "bonds_angstrom": {"O49": 2.379, "O71": 2.407, "O69": 2.463, "O166": 2.469, "O87": 2.616, "O43": 2.625}, "iao_charge": 1.19, "iao_charge_in_the_clean_stack": 1.21}, {"atom": "O64", "bonds_angstrom": {"La21": 2.224, "La17": 2.379, "La35": 2.425, "La26": 2.747}, "bond_angles_degrees": [92.7, 93.2, 95.1, 98.7, 119.5, 144.9], "iao_charge": -0.67, "iao_charge_in_the_clean_stack": -0.69}, {"atom": "Hf92", "bonds_angstrom": {"O62": 1.932, "O200": 1.961, "O135": 2.159, "O179": 2.188, "O42": 2.237, "O134": 2.288}, "iao_charge": 1.49, "iao_charge_in_the_clean_stack": 1.51}, {"atom": "O194", "bonds_angstrom": {"Hf114": 2.034, "Hf106": 2.192, "Hf108": 2.248, "La35": 2.505}, "bond_angles_degrees": [100.8, 100.9, 101.6, 103.8, 110.8, 134.5], "iao_charge": -0.74, "iao_charge_in_the_clean_stack": -0.76}, {"atom": "Hf102", "bonds_angstrom": {"O171": 1.997, "O162": 2.013, "O140": 2.082, "O173": 2.137, "O183": 2.141, "O179": 2.26}, "iao_charge": 1.55, "iao_charge_in_the_clean_stack": 1.5}], "distances_across_the_defect_angstrom": {"Hf128–Hf103": 3.55, "Hf128–Hf107": 3.61, "Hf107–Hf103": 3.7}, "new_bonds_angstrom": {"La26–O64": 2.75, "La35–O80": 2.99, "Hf102–O183": 2.14, "Hf107–O140": 2.38, "Hf108–O194": 2.25, "Hf128–O206": 2.23}, "broken_bonds_angstrom": {"La28–O64": 3.74, "Hf92–O194": 3.75, "Hf102–O134": 3.01, "Hf108–O208": 3.01, "Hf119–O140": 2.96}, "largest_move_of_a_host_atom_angstrom": {"within 5 Å": 1.0, "beyond": 0.65}, "localised_orbitals": [{"eV": 4.25, "spin": "both", "filling": 0.0, "share_on_the_near_atoms": 0.78, "largest_shares": {"Hf128": 0.25, "Hf107": 0.11, "O140": 0.08, "Hf103": 0.07}}], "included_correction_for_periodic_images_eV": 0.14, "near_atoms_angstrom": {"O140": [1.02, -1.27, 1.1], "Hf128": [-0.61, -1.56, -1.03], "O206": [-2.22, -0.1, -0.55], "Hf107": [2.26, 0.4, -0.05], "O165": [1.15, 1.15, 1.71], "O151": [0.87, 2.11, -0.67], "Hf103": [-0.45, -0.42, 2.32], "O163": [-1.35, 1.28, 1.62], "O135": [1.75, -1.17, -1.43], "O65": [-0.41, -0.29, -2.61], "O210": [-1.41, -2.14, 0.9], "Hf124": [-0.14, 2.85, 1.01], "La32": [-1.0, 2.01, -2.46], "Hf108": [-3.15, 1.34, 0.52], "O149": [-1.89, 2.91, -0.23], "O137": [0.15, -3.45, -0.69], "O190": [3.07, 1.3, -1.65], "O158": [-2.21, -2.43, -1.83], "O179": [3.63, -1.2, 0.38], "O174": [-2.36, -0.67, 3.06], "Hf102": [2.59, -2.2, 2.12], "O198": [-0.54, -2.6, 3.1], "O148": [0.45, -0.31, 4.12], "O152": [3.88, 1.3, 1.04], "La26": [2.03, -0.17, -3.74], "Hf114": [-3.86, -1.48, -1.08], "O183": [3.38, -0.36, 2.87], "Hf92": [3.57, -2.33, -1.49], "O173": [1.68, -4.12, 1.87], "O194": [-4.85, 0.08, -0.23], "O87": [-3.31, 2.6, -2.68], "O62": [4.27, -0.96, -2.66], "O171": [2.08, -2.64, 4.0], "O166": [-1.29, 2.13, -4.79], "O134": [3.59, -4.08, -0.01], "Hf106": [5.22, -0.52, 1.67], "O162": [4.54, -2.64, 2.29], "O200": [3.32, -3.64, -2.93], "La35": [5.35, 1.31, -2.26], "O42": [-5.34, -2.96, -1.03], "O64": [4.39, 1.02, -4.47], "O43": [-3.82, 0.45, -5.68], "La28": [-3.55, 3.02, -5.25], "La21": [3.43, 2.76, -5.48], "La17": [5.49, -1.06, -4.8], "O49": [-2.45, 5.13, -5.12], "O69": [-2.5, 2.54, -7.43], "O71": [5.36, 3.82, -6.12]}}, "higher_forms_without_the_electronic_search": {"r²SCAN": [{"eV_higher": 0.07, "net_spin_moment_mu_B": 0, "new_bonds_angstrom": {"La26–O64": 2.73, "La35–O80": 3.03, "Hf102–O183": 2.63, "Hf107–O140": 2.5, "Hf108–O194": 2.24, "Hf128–O206": 2.21}, "broken_bonds_angstrom": {"La28–O64": 3.75, "La30–O158": 3.39, "Hf92–O194": 3.73, "Hf108–O208": 3.07, "Hf119–O140": 2.88}}, {"eV_higher": 0.74, "net_spin_moment_mu_B": 0, "new_bonds_angstrom": {"La26–O64": 2.58, "La35–O80": 2.78, "O67–Hf128": 2.02, "Hf102–O183": 2.21, "Hf107–O140": 2.34, "Hf108–O194": 2.4}, "broken_bonds_angstrom": {"La3–O67": 3.33, "La28–O64": 3.89, "La30–O158": 3.65, "Hf92–O194": 3.62, "Hf102–O134": 2.97, "Hf119–O140": 2.85, "Hf128–O140": 3.39, "Hf128–O210": 2.98}}]}}, {"charge": "+1", "formation_energy_eV": {"HSE06": 2.07, "HISS": 1.95, "r²SCAN": 2.96}, "in_HSE06": {"net_spin_moment_mu_B": 1, "atoms": [{"atom": "Hf128", "bonds_angstrom": {"O65": 2.04, "O158": 2.07, "O137": 2.105, "O210": 2.188, "O135": 2.287, "O206": 2.309}, "iao_charge": 1.4, "iao_charge_in_the_clean_stack": 1.55}, {"atom": "Hf107", "bonds_angstrom": {"O190": 2.031, "O135": 2.127, "O179": 2.165, "O165": 2.166, "O152": 2.212, "O151": 2.395, "O140": 2.472}, "iao_charge": 1.45, "iao_charge_in_the_clean_stack": 1.56}, {"atom": "Hf103", "bonds_angstrom": {"O163": 2.089, "O148": 2.093, "O174": 2.097, "O140": 2.102, "O165": 2.242, "O210": 2.25, "O198": 2.393}, "iao_charge": 1.46, "iao_charge_in_the_clean_stack": 1.58}, {"atom": "La28", "bonds_angstrom": {"O49": 2.377, "O71": 2.417, "O166": 2.463, "O69": 2.487, "O87": 2.573, "O43": 2.629}, "iao_charge": 1.19, "iao_charge_in_the_clean_stack": 1.21}, {"atom": "O64", "bonds_angstrom": {"La21": 2.218, "La17": 2.359, "La35": 2.45, "La26": 2.724}, "bond_angles_degrees": [93.3, 94.5, 96.1, 97.1, 118.6, 144.6], "iao_charge": -0.67, "iao_charge_in_the_clean_stack": -0.69}, {"atom": "Hf92", "bonds_angstrom": {"O62": 1.922, "O200": 1.962, "O135": 2.163, "O42": 2.173, "O179": 2.192, "O134": 2.371}, "iao_charge": 1.48, "iao_charge_in_the_clean_stack": 1.51}, {"atom": "O194", "bonds_angstrom": {"Hf114": 2.045, "Hf106": 2.194, "Hf108": 2.274, "La35": 2.478}, "bond_angles_degrees": [99.8, 100.6, 101.6, 103.9, 112.5, 133.4], "iao_charge": -0.75, "iao_charge_in_the_clean_stack": -0.76}, {"atom": "Hf108", "bonds_angstrom": {"O206": 2.002, "O55": 2.05, "O163": 2.092, "O169": 2.13, "O149": 2.148, "O194": 2.274}, "iao_charge": 1.56, "iao_charge_in_the_clean_stack": 1.51}], "distances_across_the_defect_angstrom": {"Hf128–Hf107": 3.4, "Hf128–Hf103": 3.41, "Hf107–Hf103": 3.48}, "new_bonds_angstrom": {"La26–O64": 2.72, "La35–O80": 2.87, "Hf107–O140": 2.47, "Hf108–O194": 2.27, "Hf128–O206": 2.31}, "broken_bonds_angstrom": {"La28–O64": 3.79, "Hf92–O194": 3.71, "Hf108–O208": 2.97}, "largest_move_of_a_host_atom_angstrom": {"within 5 Å": 0.95, "beyond": 0.71}, "hirshfeld_spins": {"Hf128": 0.32, "Hf107": 0.22, "Hf103": 0.15}, "hyperfine_couplings_MHz": [{"atom": "Hf128", "isotope": "Hf-177", "isotropic": 201.1, "principal_values": [186.8, 190.8, 225.6]}, {"atom": "Hf107", "isotope": "Hf-177", "isotropic": 62.1, "principal_values": [53.1, 55.5, 77.8]}, {"atom": "O140", "isotope": "O-17", "isotropic": -31.5, "principal_values": [-42.9, -25.9, -25.7]}, {"atom": "Hf103", "isotope": "Hf-177", "isotropic": 18.2, "principal_values": [12.8, 14.4, 27.3]}], "localised_orbitals": [{"eV": 2.29, "spin": "up", "filling": 1.0, "share_on_the_near_atoms": 0.88, "largest_shares": {"Hf128": 0.27, "Hf107": 0.17, "Hf103": 0.1, "O140": 0.08}}, {"eV": 4.29, "spin": "down", "filling": 0.0, "share_on_the_near_atoms": 0.78, "largest_shares": {"Hf128": 0.21, "Hf107": 0.16, "Hf103": 0.12, "O140": 0.05}}], "included_correction_for_periodic_images_eV": 0.04, "near_atoms_angstrom": {"Hf128": [-0.56, -1.51, -1.04], "Hf107": [2.14, 0.29, -0.02], "Hf103": [-0.42, -0.47, 2.21], "O165": [1.14, 1.07, 1.74], "O140": [1.16, -1.54, 1.32], "O206": [-2.31, -0.07, -0.62], "O151": [0.87, 2.24, -0.63], "O163": [-1.39, 1.28, 1.61], "O135": [1.69, -1.26, -1.4], "O210": [-1.35, -2.07, 0.92], "O65": [-0.41, -0.28, -2.67], "Hf124": [-0.19, 2.82, 1.02], "La32": [-1.01, 2.02, -2.43], "Hf108": [-3.17, 1.34, 0.51], "O149": [-1.91, 2.91, -0.24], "O137": [0.14, -3.46, -0.67], "O190": [2.95, 1.22, -1.64], "O158": [-2.25, -2.41, -1.82], "O179": [3.6, -1.24, 0.43], "O174": [-2.32, -0.68, 3.06], "O148": [0.46, -0.31, 4.1], "O152": [3.83, 1.24, 1.04], "O198": [-0.58, -2.67, 3.14], "La26": [1.99, -0.18, -3.73], "Hf114": [-3.88, -1.47, -1.07], "Hf92": [3.56, -2.34, -1.46], "O194": [-4.91, 0.07, -0.21], "O55": [-4.38, 0.98, 2.13], "O87": [-3.29, 2.64, -2.7], "O62": [4.2, -0.97, -2.65], "O134": [3.45, -3.96, 0.27], "O169": [-4.61, 2.63, -0.38], "O166": [-1.31, 2.11, -4.78], "Hf106": [5.18, -0.5, 1.7], "O200": [3.33, -3.7, -2.86], "La35": [5.25, 1.29, -2.2], "O42": [-5.42, -2.99, -1.0], "O64": [4.34, 1.0, -4.46], "O43": [-3.84, 0.46, -5.7], "La28": [-3.55, 3.03, -5.23], "La21": [3.42, 2.75, -5.47], "La17": [5.47, -1.04, -4.8], "O49": [-2.46, 5.14, -5.11], "O69": [-2.51, 2.55, -7.43], "O71": [5.34, 3.82, -6.11]}}, "higher_forms_without_the_electronic_search": {"r²SCAN": [{"eV_higher": 0.3, "net_spin_moment_mu_B": 1}, {"eV_higher": 0.95, "net_spin_moment_mu_B": 1, "new_bonds_angstrom": {"La26–O64": 2.73, "La35–O80": 3.01, "Hf107–O140": 2.43, "Hf108–O194": 2.28, "Hf128–O206": 2.21}, "broken_bonds_angstrom": {"La28–O64": 3.77, "La30–O158": 3.48, "Hf92–O194": 3.74, "Hf108–O208": 3.03, "Hf119–O140": 2.89}}]}}, {"charge": "0", "formation_energy_eV": {"HSE06": 5.65, "HISS": 6.07, "r²SCAN": 5.88}, "in_HSE06": {"net_spin_moment_mu_B": 0, "atoms": [{"atom": "Hf128", "bonds_angstrom": {"O65": 2.047, "O137": 2.123, "O158": 2.162, "O210": 2.207, "O135": 2.21, "O206": 2.379}, "iao_charge": 1.28, "iao_charge_in_the_clean_stack": 1.55}, {"atom": "Hf107", "bonds_angstrom": {"O190": 2.044, "O135": 2.114, "O165": 2.14, "O179": 2.187, "O151": 2.377, "O152": 2.439, "O140": 2.716}, "iao_charge": 1.32, "iao_charge_in_the_clean_stack": 1.56}, {"atom": "Hf103", "bonds_angstrom": {"O163": 2.107, "O140": 2.127, "O174": 2.137, "O148": 2.195, "O165": 2.21, "O210": 2.21, "O198": 2.43}, "iao_charge": 1.36, "iao_charge_in_the_clean_stack": 1.58}, {"atom": "La28", "bonds_angstrom": {"O49": 2.372, "O71": 2.423, "O166": 2.454, "O69": 2.519, "O87": 2.543, "O43": 2.645}, "iao_charge": 1.18, "iao_charge_in_the_clean_stack": 1.21}, {"atom": "O64", "bonds_angstrom": {"La21": 2.216, "La17": 2.352, "La35": 2.472, "La26": 2.718}, "bond_angles_degrees": [93.1, 94.7, 96.3, 96.4, 119.1, 144.4], "iao_charge": -0.67, "iao_charge_in_the_clean_stack": -0.69}, {"atom": "Hf92", "bonds_angstrom": {"O62": 1.922, "O200": 1.963, "O42": 2.147, "O135": 2.158, "O179": 2.218, "O134": 2.397}, "iao_charge": 1.48, "iao_charge_in_the_clean_stack": 1.51}, {"atom": "O194", "bonds_angstrom": {"Hf114": 2.06, "Hf106": 2.161, "Hf108": 2.317, "La35": 2.46}, "bond_angles_degrees": [98.3, 100.6, 102.0, 103.3, 114.6, 132.3], "iao_charge": -0.76, "iao_charge_in_the_clean_stack": -0.76}, {"atom": "Hf108", "bonds_angstrom": {"O206": 1.988, "O55": 2.053, "O163": 2.079, "O169": 2.122, "O149": 2.15, "O194": 2.317}, "iao_charge": 1.55, "iao_charge_in_the_clean_stack": 1.51}], "distances_across_the_defect_angstrom": {"Hf128–Hf107": 3.22, "Hf128–Hf103": 3.27, "Hf107–Hf103": 3.35}, "new_bonds_angstrom": {"La26–O64": 2.72, "La35–O80": 2.89, "Hf107–O140": 2.72, "Hf108–O194": 2.32, "Hf128–O206": 2.38}, "broken_bonds_angstrom": {"La28–O64": 3.79, "Hf92–O194": 3.67, "Hf108–O208": 2.97}, "largest_move_of_a_host_atom_angstrom": {"within 5 Å": 0.91, "beyond": 0.72}, "localised_orbitals": [{"eV": 2.86, "spin": "both", "filling": 1.0, "share_on_the_near_atoms": 0.89, "largest_shares": {"Hf128": 0.26, "Hf107": 0.21, "Hf103": 0.14, "O140": 0.05}}], "included_correction_for_periodic_images_eV": 0.0, "near_atoms_angstrom": {"Hf128": [-0.5, -1.47, -1.03], "Hf107": [2.02, 0.28, -0.07], "Hf103": [-0.42, -0.49, 2.09], "O165": [1.16, 1.01, 1.75], "O206": [-2.35, -0.04, -0.64], "O140": [1.09, -1.81, 1.38], "O163": [-1.41, 1.31, 1.64], "O135": [1.67, -1.3, -1.43], "O151": [0.9, 2.31, -0.61], "O210": [-1.38, -2.08, 0.89], "O65": [-0.39, -0.28, -2.69], "Hf124": [-0.19, 2.81, 1.03], "La32": [-1.01, 2.0, -2.39], "Hf108": [-3.17, 1.35, 0.53], "O149": [-1.91, 2.92, -0.23], "O137": [0.14, -3.47, -0.68], "O190": [2.89, 1.21, -1.67], "O179": [3.52, -1.22, 0.46], "O158": [-2.27, -2.39, -1.87], "O174": [-2.34, -0.67, 3.0], "O148": [0.47, -0.29, 4.09], "O198": [-0.62, -2.66, 3.17], "La26": [1.99, -0.18, -3.73], "O152": [3.91, 1.31, 1.07], "Hf114": [-3.86, -1.48, -1.06], "Hf92": [3.56, -2.35, -1.44], "O194": [-4.94, 0.04, -0.19], "O87": [-3.28, 2.63, -2.69], "O55": [-4.41, 1.01, 2.13], "O62": [4.18, -0.98, -2.64], "O134": [3.46, -3.99, 0.29], "O169": [-4.61, 2.61, -0.37], "O166": [-1.32, 2.07, -4.76], "Hf106": [5.14, -0.47, 1.7], "O200": [3.33, -3.7, -2.85], "La35": [5.22, 1.26, -2.16], "O42": [-5.44, -2.99, -1.0], "O64": [4.33, 0.99, -4.45], "O43": [-3.84, 0.44, -5.7], "La28": [-3.54, 3.02, -5.19], "La21": [3.43, 2.74, -5.47], "La17": [5.47, -1.04, -4.79], "O49": [-2.44, 5.12, -5.12], "O69": [-2.49, 2.54, -7.43], "O71": [5.36, 3.82, -6.11]}}, "higher_forms_without_the_electronic_search": {"HSE06": [{"eV_higher": 0.14, "net_spin_moment_mu_B": 0}], "r²SCAN": [{"eV_higher": 0.18, "net_spin_moment_mu_B": 0}]}}], "to_add_to_HSE06's_formation_energies_eV": {"with O from amorphous HfO₂ that is in equilibrium with the element Hf": -5.2}, "agreement_of_the_functionals": {"formation_energies_of_one_sign": "2 of 3"}, "run_times": ["r²SCAN relaxation in our DFT code (210 atoms): 86 s on 16 vCPUs (AMD EPYC).", "search of the defect's forms with the learned potential PET-MAD, 2 runs (209 atoms): 168 to 474 s each on 16 vCPUs (AMD EPYC, Intel Xeon).", "r²SCAN single point with a search for lower states in our DFT code (210 atoms): 409 s on 16 vCPUs (AMD EPYC).", "r²SCAN rough single points on the proposed forms in our DFT code, 2 runs (209 atoms): 158 to 306 s each on 16 vCPUs (AMD EPYC, AMD EPYC 9755).", "r²SCAN relaxation in our DFT code, 13 runs (209 to 210 atoms): 13 to 21 s each on one H100.", "relaxations with a learned potential, and not DFT, 6 runs (209 atoms): 9 to 24 s each on one shared H100.", "r²SCAN single point with a search for lower states in our DFT code, 3 runs (209 atoms): 17 to 28 s each on one H100.", "HSE06 relaxation in our DFT code, 2 runs (210 to 420 atoms): 26 to 34 s each on one H200.", "HSE06 single point with a search for lower states in our DFT code (210 atoms): 53 s on one H200.", "HSE06 relaxation in our DFT code, 7 runs (209 to 419 atoms): 22 to 151 s each on one H100.", "HSE06 single point with a search for lower states in our DFT code, 7 runs (209 atoms): 50 to 72 s each on one H100.", "HISS single point with a search for lower states in our DFT code, 3 runs (209 atoms): 68 to 84 s each on one H100.", "HISS single point with a search for lower states in our DFT code (210 atoms): 81 s on one H200.", "TASK single point with a search for lower states in our DFT code, 3 runs (209 atoms): 18 to 29 s each on one H100.", "TASK single point with a search for lower states in our DFT code (210 atoms): 364 s on 16 vCPUs (AMD EPYC)."]}